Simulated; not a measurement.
{"formula": "Sr4PaN4", "space_group": "C2/m", "property": "effective masses", "method": {"name": "r²SCAN+rVV10 without spin–orbit coupling or phonons, as the bare bands' conductivity masses, averaged over each edge's carriers at 300 K", "program": "The DFT code and BoltzTraP2 26.3.1"}, "notes": ["A carrier's mass is the harmonic mean over directions.", "The distance to the next band is the least at one k-point, among the states within 0.1 eV of the edge.", "The masses are averaged over magnetic domains.", "The moments are held in their order, which a real crystal may have lost at 300 K. Another order, even of nearly the same energy, can halve or double a heavy mass.", "Values are capped at 50 mₑ. A heavier mass is only rough, and the interpolation's noise can make it far too light.", "In reality an actinide's 5f bands are much changed by spin–orbit coupling and by correlation, which are left out, so the figures for any edge that is made of them are only a rough guide.", "The remaining notes are on the crystal's structure and ground state.", "Few compounds of Pa have been made, so a missing competing phase is likelier than usual.", "r²SCAN+rVV10 can choose the wrong magnetic order, or give one to a crystal that really has none."], "caution": "Some of these results are doubtful; see the notes after them.", "structure": {"cell": {"a": 12.394, "b": 3.688, "c": 9.232, "beta": 120.24}, "sites": [["Sr", "4i", 0.2065, 0, 0.8124], ["Sr", "4i", 0.3908, 0, 0.6183], ["Pa", "2a", 0, 0, 0], ["N", "4i", 0.1775, 0, 0.2613], ["N", "4i", 0.4198, 0, 0.0824]], "relaxed_in": "r²SCAN+rVV10", "starting_structure": "a calculated one from the Alexandria database"}, "values": {"electron_mass_mₑ": 3.4, "electron_masses_by_direction_mₑ": {"along b": 1.3, "along c": 11, "normal to the bc plane": "over 50"}, "electron_density_of_states_mass_mₑ": 7.2, "effective_density_of_conduction_states_at_300_K_per_cm3": 4.8e+20, "distance_to_the_next_conduction_band_of_its_spin_eV": 0.5, "hole_mass_mₑ": 5.1, "hole_masses_by_direction_mₑ": {"along b": 2.7, "at 10° from [101]": 5.6, "at 9° from [10−1]": 26}, "hole_density_of_states_mass_mₑ": 6.5, "effective_density_of_valence_states_at_300_K_per_cm3": 4.1e+20, "distance_to_the_next_valence_band_of_its_spin_eV": 0.38}, "ground_state": {"method": "r²SCAN+rVV10", "program": "dft", "energy_above_hull_meV_per_atom": 41, "magnetic_order": "antiferromagnetic"}, "notes_on_the_results": {"notes": ["Electrons: 1.28 mₑ along b, 11.0 along c and 65 normal to the bc plane, with a harmonic mean of 3.39. Their density-of-states mass, with all bands and valleys, is 7.18 mₑ. At the edge's own wavevector, the next band of its spin lies 0.99 eV higher. Among the states within 0.1 eV of the edge, that vertical distance falls to about 0.50 eV.", "The magnetic cell is twice as large as the crystal's primitive cell. That folds the bands, so the next band can be the same one, brought from another wavevector.", "The remaining notes are on the crystal's structure and ground state.", "Each spin is spread over several atoms or lies between them. The spin density's absolute value adds up to 0.78 μB per formula unit, and the moments within atomic spheres, without their signs, to 0.06. The state that counts as parallel spins has a net moment of 1.00 μB per formula unit."], "on_the_method": {"known_error": "We have no test on magnets or on bands as narrow as its electrons' and holes', whose masses depend strongly on the functional, and whose real carriers often hop as small polarons."}}, "run_times": {"this_property": ["r²SCAN+rVV10 single point with band energies, 5 runs (18 atoms, 120 k-points, spin-polarised): from 66 s (bands at 85 k-points) to 3.7 min (bands at 320 k-points) on 16 vCPUs (Intel Xeon), summing to 13 min.", "r²SCAN+rVV10 single point with band energies (18 atoms, 120 k-points, bands at 1 k-point, spin-polarised): 4.1 min on 4 vCPUs (Intel Xeon).", "BoltzTraP2, band interpolation and Boltzmann transport (18 atoms, 8 bands, 606 irreducible k-points): 13 s on 4 vCPUs (AMD EPYC).", "Together these used 3.7 vCPU-hours."]}}